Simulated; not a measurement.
{"formula": "Y3Ir2Cu2Si4", "space_group": "Immm", "property": "optical response and colour of a metal", "method": {"name": "r²SCAN", "program": "dft", "known_error": "In our tests on 21 metals, its reflectance near 633 nm missed the measured one by 4 percentage points in the median, but by 19 to 28 in copper, TiN and AuAl₂, and in an earlier test by 38 in VN."}, "notes": ["The spectrum is that of independent particles, without local fields or spin–orbit coupling. The free electrons' damping isn't calculated, but taken as 0.1 eV. The transitions between bands are smeared by 0.1 eV, and their lifetimes, which would smooth peaks and dips, are left out.", "A reflectance is a flat surface's at normal incidence, and the colour is that of its mirror reflection in daylight. They and ε are means over polarisations. The film is free-standing and has that mean ε, and the sunlight is AM1.5G. The sphere is far smaller than the wavelength, and a value for a range is a mean over photon energy.", "The lowest plasmon is taken as the first energy at which ε₁ rises through zero with an ε₂ under 2, or under 5 if that zero is sharp. The strongest peak of energy loss can lie far higher. Over 8 eV ε₁ often grazes zero, so the plasmon can be many eV wide, and another zero could have counted. Its energy hasn't been tested against measurement."], "structure": {"cell": {"a": 4.038, "b": 4.058, "c": 23.638}, "sites": [["Y", "2a", 0, 0, 0], ["Y", "4j", 0.5, 0, 0.3539], ["Ir", "4i", 0, 0, 0.2498], ["Cu", "4j", 0.5, 0, 0.0964], ["Si", "4i", 0, 0, 0.4498], ["Si", "4j", 0.5, 0, 0.1949]], "relaxed_in": "r²SCAN", "starting_structure": "a guess, made by putting other elements into another crystal's structure, and relaxing or resizing it with learned potentials"}, "values": {"unscreened_plasma_energy_of_free_electrons_eV": 3.92, "least_unscreened_plasma_energy_over_polarisations_eV": 3.79, "polarisation_of_plasmon_and_onset": "none, as they are those of the mean ε", "lowest_plasmon_eV": 17.34, "interband_onset_eV": null, "reflectance_percent": {"450 nm": 38, "550 nm": 44, "633 nm": 48, "650 nm": 48}, "permittivity_at_633_nm": {"ε1": 3.8, "ε2": 14}, "interband_ε2": {"0.5 eV": 48, "0.75 eV": 27, "1 eV": 23, "1.25 eV": 13, "1.5 eV": 11, "2 eV": 14, "3 eV": 10, "5 eV": 9.9}, "colour_CIELAB": {"L*": 72, "a*": 1, "b*": 8, "C*": 8}, "sunlight_absorbed_by_an_opaque_piece_percent": 50, "daylight_through_a_10_nm_film_percent": 35, "width_of_hyperbolic_range_eV": 0.0, "absorption_of_a_small_sphere_in_water_um2_per_um3": {"400 to 700 nm": 18, "700 to 1350 nm": 7.4}, "mean_interband_ε2_from_800_to_2500_nm": 22}, "ground_state": {"method": "r²SCAN", "program": "dft", "energy_above_hull_meV_per_atom": 0, "magnetic_order": "none"}, "notes_on_the_results": {"notes": ["The free electrons' plasma energy is 3.92 eV (3.8 along a, 3.9 along b and 4.1 along c). The mean ε₁ first rises through zero at 1.45 eV, but with an ε₂ of 11 that is too damped to count as a plasmon. The lowest zero that is sharp, or has little loss, is the plasmon at 17.34 eV.", "The mean ε₂ of the transitions between bands is already over 1 at 0.3 eV, the lowest energy that is looked at, so no onset is given. A clear window, in which it stays under 1 just above the plasmon, is looked for only where the plasmon lies under 5 eV.", "At 633 nm, by axis, ε is 8.0 + 16i along a, 7.9 + 17i along b and −4.5 + 9.5i along c. Depending on the polarisation, it reflects 44% along a, 46% along b and 54% along c, a contrast of 9 points by the unrounded values.", "The absorption of a small sphere of it in water has no strong, clear peak between 0.5 and 5 eV, but rises to 43 μm² per μm³ by 5 eV. The sphere's plasmon needs ε₁ near −3.5 and a small ε₂.", "From 1.11 eV to 2.46 eV, ε₁ is negative for one polarisation and positive for another, and that is the widest of several such stretches. But to count as hyperbolic it has to be larger in size than ε₂ in both, and no such range is 0.05 eV wide. Within that stretch it comes nearest at 1.72 eV, where ε is 11 + 12i along a, 9.0 + 13i along b and −8.8 + 12i along c."]}, "run_times": {"this_property": ["r²SCAN single point with independent-particle optics (11 atoms, 324 k-points, 83 empty bands): 28 min on 4 vCPUs (AMD EPYC)."]}}